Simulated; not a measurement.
{"step": "H2O* → OH* + H*", "covered_by": "F*, 12 in the cell, or 11.8 a nm²", "face": "Ru(0001)", "about": "Part of a network of reactions for the thermal atomic layer deposition of Ru on itself. The slab was cut from the crystal at rev-vdW-DF2's lattice (a = 2.711, c = 4.276 Å), and is 6.4 Å thick, with its lowest 50% of atoms held. In rev-vdW-DF2's tests of this slab with Cl, CO and an adatom, a finer k-mesh than the energies' moved an energy of adsorption by up to 0.01 eV (0.5%), a wider cell (where the site was the same) by 0.01 eV (0.6%), and more held layers by 0.07 eV (3.3%), where the percentages are of those energies' mean size.", "method": "Plane-wave PAW DFT in our DFT code. rev-vdW-DF2 made the structures and vibrations, from starts that learned potentials proposed, and r²SCAN+rVV10, optB88-vdW and RPBE are single points on those structures. optB88-vdW is close kin to rev-vdW-DF2, so their agreement shows little. RPBE has no dispersion, so it binds large fragments too weakly, to the slab and to each other. A star marks what is adsorbed. Energies are electronic, with no zero-point energy unless they say so. PET-MAD ran with D3 dispersion. The slab is Ru64, with its lowest 32 atoms held, in a cell of 1.02 nm² by 22.5 Å, with a dipole correction. Its k-mesh is 2×2 shifted for structures and 3×3 shifted for energies, which are extrapolated from a Gaussian smearing of 0.2 eV. Each energy had a search for lower electronic states. rev-vdW-DF2's also tested for a magnet, and the other methods have spin only where it found one. In a bond or a structure the slab's atoms are marked (s) and the layer's (l), and z is from the slab's highest atom under the layer alone. Atoms count as bonded within 1.22 times the sum of their covalent radii plus 0.1 Å, and hollows of different stacking aren't told apart. Wavenumbers are with the slab held still, so by the reduced mass the stretch of a bond to one of its atoms is too low, by up to about half where that atom is much the lighter. The layer is held still too, so the stretch of a heavy atom's bond to one of its light atoms can be several times too low. The layer's copies are spectators, and whatever the equation names is added to them. Every structure has that same count, which stay whole on the slab but are arranged anew, and its energy is taken against the layer alone, as its own search arranged it, which needn't be the lowest way. What is added can squeeze the spectators into the rest of a small cell, which can cost more than on a wide face at this coverage. Only a metal atom that is added, bare or in a complex, may bond to spectators, and not if one of its ligands is their like. Any other bond to one counts as another species, and so as another step. Whether such a layer would form, or last at a process's temperature, isn't tested here. Each reactant and product is at its lowest found, in a cell of its own with the whole layer.", "the_layer_alone_in_rev-vdW-DF2": {"copies_by_their_bonds": {"F to 3 Ru": 8, "F to 1 Ru": 4}}, "search": "The learned potential PET-MAD began 18 scans and 40 guesses with the bonds half made, tried tops in 64 further arrangements of the spectators, and refined the lowest. DFT tried 3 of its lowest paths, and a lower one may exist. Moves between sites, of the spectators too, are taken to be faster than the step.", "known_errors": ["Against 15 barriers of small molecules on Ru, Rh, Ir and NiAl, derived from measurements (three are those of functionals that match molecular beams, one of them RPBE), the mean absolute error was 0.41 eV (46% of the mean size) in rev-vdW-DF2, 0.50 (55%) in r²SCAN+rVV10, 0.35 (39%) in optB88-vdW and 0.16 (18%) in RPBE. On average rev-vdW-DF2 put the 7 from the gas 0.56 eV (77%) too low, the 5 splittings on the surface 0.29 eV (31%) too low and the 3 recombinations 0.28 eV (22%) too high. In rev-vdW-DF2, 29 differences between them of over 0.2 eV (0.87 on average) were 58% off, and 86% had the right sign. So rev-vdW-DF2 missed our pass mark (0.2 eV and 25%, with differences under 50% off and 85% right in sign). RPBE met it. Trends between faces are barely tested. No measured case had a halogen, a precursor or a large ligand, or was on Mo or a silicide.", "That check is of clean faces. Among spectators only two values were checked, water's binding among O on Ru and CO's barrier to burning among O on Rh (with 0.44 of a layer, against the measured 0.5), and the mean absolute error was 0.18 eV (20% of the mean size) in rev-vdW-DF2, 0.33 (37%) in r²SCAN+rVV10, 0.18 (21%) in optB88-vdW and 0.27 (30%) in RPBE. These are too few for a pass.", "A lower arrangement may exist. A fragment that is no step's reactant has seldom had such a start.", "Of 161 random states and tops on covered faces, a search twice as long from another seed found one lower by over 0.1 eV for 29 (18%), by 1.12 eV at most, and only a higher one for 25. It found one for 1 of the 2 that had none.", "In 14 random cases with no spin in the narrower cells, VASP's r²SCAN+rVV10 gave the saddles' heights over their two ends within 0.008 eV of this program's on average (1.0% of their mean size), and 0.04 eV at worst."], "outcome": "The top is a saddle that was converged on DFT's forces, with a negative curvature along its mode. DFT relaxations from its two sides gave the structures before and after it. Those could stop at 0.05 eV/Å, so either may be a shelf and no true minimum.", "top_above_the_reactants_eV": {"covered": {"rev-vdW-DF2": 2.32, "r²SCAN+rVV10": 2.55, "optB88-vdW": 2.4, "RPBE": 2.38, "range": "0.23 eV, 10% of their mean size (0.23 eV without RPBE)"}, "clean": {"rev-vdW-DF2": 0.81, "r²SCAN+rVV10": 0.87, "optB88-vdW": 0.84, "RPBE": 0.89}}, "top_above_the_free_molecule_eV": {"covered": {"rev-vdW-DF2": 0.85, "r²SCAN+rVV10": 1.01, "optB88-vdW": 0.93, "RPBE": 1.56, "range": "0.71 eV, 65% of their mean size (0.16 eV without RPBE)", "signs": "agree"}, "clean": {"rev-vdW-DF2": 0.2, "r²SCAN+rVV10": 0.12, "optB88-vdW": 0.23, "RPBE": 0.72}}, "top_above_the_products_eV": {"covered": {"rev-vdW-DF2": 0.79, "r²SCAN+rVV10": 1.04, "optB88-vdW": 0.75, "RPBE": 0.62, "range": "0.42 eV, 53% of their mean size (0.29 eV without RPBE)"}, "clean": {"rev-vdW-DF2": 1.34, "r²SCAN+rVV10": 1.49, "optB88-vdW": 1.33, "RPBE": 1.17}}, "reaction_energy_eV": {"covered": {"rev-vdW-DF2": 1.53, "r²SCAN+rVV10": 1.51, "optB88-vdW": 1.66, "RPBE": 1.76, "range": "0.25 eV, 15% of their mean size (0.15 eV without RPBE)", "signs": "agree"}, "clean": {"rev-vdW-DF2": -0.53, "r²SCAN+rVV10": -0.62, "optB88-vdW": -0.49, "RPBE": -0.28}}, "rise_of_the_top_from_the_clean_face_eV": {"rev-vdW-DF2": 0.66, "r²SCAN+rVV10": 0.88, "optB88-vdW": 0.7, "RPBE": 0.84, "range": "0.22 eV, 29% of their mean size (0.22 eV without RPBE)", "signs": "agree"}, "rates": {"about": "By transition-state theory, at kT/h over the highest in free energy of the top and the two sides, with no tunnelling, diffusion or count of equivalent paths. Where two fragments meet, a constant is per site, and is to be multiplied by both coverages. The adsorbate's atoms vibrate harmonically on a rigid slab, with imaginary modes and those under 50 cm⁻¹ raised to that, which understates the entropy of what is loosely bound. They leave out the layer's own vibrations and the entropy of its arrangements.", "°C": [200, 300, 400], "forward": {"rev-vdW-DF2_zero_point_change_to_the_top_eV": -0.22, "rev-vdW-DF2_prefactor_over_the_top_at_300_°C_per_s": "9.1e+12", "log10_rate_constant_per_s": {"rev-vdW-DF2": [-9.5, -5.6, -2.7], "r²SCAN+rVV10": [-11.9, -7.5, -4.4], "optB88-vdW": [-10.4, -6.3, -3.3], "RPBE": [-10.1, -6.0, -3.1], "range": [2.4, 1.9, 1.7], "range_without_RPBE": [2.4, 1.9, 1.7]}}, "backward": {"rev-vdW-DF2_zero_point_change_to_the_top_eV": -0.08, "rev-vdW-DF2_prefactor_over_the_top_at_300_°C_per_s": "1.5e+13", "log10_rate_constant_per_s": {"rev-vdW-DF2": [5.6, 7.0, 8.0], "r²SCAN+rVV10": [3.0, 4.8, 6.1], "optB88-vdW": [6.1, 7.4, 8.3], "RPBE": [7.4, 8.5, 9.2], "range": [4.4, 3.7, 3.1], "range_without_RPBE": [3.1, 2.6, 2.2]}}, "from_the_gas": {"about": "Of an ideal gas that is trapped at every collision, and then either leaves or takes this step, on 15 sites a nm². It assumes a free way to where the path begins, which may be a ready hole in the layer, so the real chance may be orders of magnitude lower.", "collisions_per_site_and_s_at_10_Pa": [19000.0, 17000.0, 16000.0], "log10_chance_per_collision_if_the_way_in_is_free": {"rev-vdW-DF2": [-11.4, -9.9, -8.9], "r²SCAN+rVV10": [-13.0, -11.3, -10.1], "optB88-vdW": [-12.2, -10.6, -9.5], "RPBE": [-18.9, -16.1, -14.2], "range": [7.5, 6.2, 5.3], "range_without_RPBE": [1.6, 1.4, 1.2]}}}, "in_rev-vdW-DF2": {"apart": {"H2O*": "O to 1 Ru", "H*": "H to 3 Ru", "OH*": "O to 3 Ru"}, "along_the_path": {"before": {"eV_against_the_top_on_the_structures_mesh": -1.93, "parting_O1–H3_Å": 0.99, "bonded": "O to 1 Ru"}, "top": {"eV_against_the_top_on_the_structures_mesh": 0.0, "parting_O1–H3_Å": 1.41, "bonded": "O to 2 Ru; H to 2 Ru"}, "after": {"eV_against_the_top_on_the_structures_mesh": -0.71, "parting_O1–H3_Å": 2.31, "bonded": "O to 2 Ru; H to 3 Ru"}}, "at_the_top": {"bonds_to_the_slab_Å": {"O1–Ru(s)": [2.13, 2.24], "H3–Ru(s)": [1.84, 1.94]}, "own_bonds_Å": {"O1–H2": 1.01}, "bader_charge_e": -0.12, "bader_charges_e": {"O1": -0.95, "H2": 0.64, "H3": 0.19}, "work_function_eV": {"the_layer_alone": 7.5, "with_it": 7.67}, "wavenumbers_cm-1": "1275i 216 242 415 662 830 922 1161 3013", "to_the_nearest_spectators_Å": ["H2–F(l) 1.65", "H3–F(l) 2.35", "H3–F(l) 2.68"], "structure_Å": "O1 0.00 0.00 1.75; H2 -0.88 -0.25 2.18; H3 0.49 1.22 1.23; Ru(s) 0.48 -1.18 0.04; Ru(s) -0.85 1.10 -0.01; Ru(s) 1.94 1.13 -0.05; F(l) -2.30 -1.02 1.90; F(l) 0.36 3.48 1.88; F(l) 3.08 0.63 1.62"}}, "run_times": ["a search for a fragment's layers with the learned potential PET-MAD (88 atoms): 1,569 s on 16 vCPUs (AMD EPYC).", "anneals by molecular dynamics, and relaxations with a learned potential, and not DFT (76 atoms): 120 s on one shared H100.", "relaxations with a learned potential, and not DFT (76 atoms): 2 s on one shared H100.", "rev-vdW-DF2 relaxation of a slab in our DFT code, 4 runs (76 atoms): 44 to 110 s each on 16 vCPUs (AMD EPYC).", "rev-vdW-DF2 single point on a slab in our DFT code, with a search for lower electronic states, 3 runs (76 to 79 atoms): 32 to 378 s each on 16 vCPUs (AMD EPYC, Intel Xeon).", "a search for a fragment's poses with the learned potential PET-MAD (67 atoms): 61 s on 16 vCPUs (AMD EPYC).", "a search for a step's saddles with the learned potential PET-MAD, 2 runs (67 to 79 atoms): 296 to 740 s each on 16 vCPUs (AMD EPYC).", "a search for a fragment's poses among spectators with the learned potential PET-MAD (79 atoms): 273 s on 16 vCPUs (AMD EPYC).", "rev-vdW-DF2 search for a saddle and its ends in our DFT code, with the learned potential PET-MAD choosing the steps (79 atoms): 601 s on 16 vCPUs (AMD EPYC).", "r²SCAN+rVV10 single point on a slab in our DFT code, with a search for lower electronic states, 2 runs (76 to 79 atoms): 122 to 263 s each on 16 vCPUs (AMD EPYC, Intel Xeon).", "optB88-vdW single point on a slab in our DFT code, with a search for lower electronic states, 2 runs (76 to 79 atoms): 39 to 82 s each on 16 vCPUs (AMD EPYC, Intel Xeon).", "RPBE single point on a slab in our DFT code, with a search for lower electronic states, 2 runs (76 to 79 atoms): 35 to 43 s each on 16 vCPUs (AMD EPYC).", "rev-vdW-DF2 force constants of an adsorbate by finite differences in our DFT code (79 atoms): 322 s on 16 vCPUs (Intel Xeon)."]}